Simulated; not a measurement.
{"formula": "TlNpBr4", "space_group": "C2/c", "property": "electric field gradients and quadrupole couplings", "method": {"name": "r²SCAN+rVV10", "program": "dft", "known_error": "In our tests on 74 crystals, none a known magnet or with a U, 83 quadrupole couplings lay typically 10% from the measured ones, but small ones can be far off, and in four salts with nearly degenerate d orbitals Fe's Mössbauer splittings were mostly 1.6 to 3 times too large."}, "notes": ["The gradients are for atoms at rest. Vzz is the tensor's principal value of largest size. A coupling is the size of eQVzz/h, for the isotope's tabulated quadrupole moment Q (Stone, IAEA, INDC(NDS)-0833, 2021). A site's number counts its element's sites in the structure's order.", "Spin–orbit coupling is left out, which can move the gradients at and beside Tl and Np. In our tests it moved some heavy elements' by next to nothing, and Bi's in Bi₂Se₃ by over half.", "We haven't compared a gradient at Tl with measurement, so the known error doesn't cover it.", "The gradients are those of the magnetic state, whose order, uneven filling of the orbitals or slight distortion can give a site a gradient or an asymmetry that the structure's symmetry forbids. Where it makes a site's atoms differ, the largest is given. An NQR line leaves out the hyperfine field of that order, which would split it.", "The remaining notes are on the crystal's structure and ground state.", "A partly filled 5f shell has several states in r²SCAN, and a calculation can end in one that is up to 0.1 eV per atom above the lowest, with another gap and another ranking of the magnetic orders.", "The ground state's moments on neptunium are the spins alone, without the orbital moments that spin–orbit coupling brings. The real moments on neptunium, and their order, may be quite different, or they may vanish.", "r²SCAN puts the filled 5f levels of neptunium too high and the empty ones too low, so the real gap may be much wider than r²SCAN's, as it was by 1.5 to 2 eV in our tests of three dioxides.", "With spin–orbit coupling a gap in r²SCAN+rVV10 is usually too narrow, so it needn't be nearer the real one than the gap without.", "r²SCAN+rVV10 can choose the wrong magnetic order, or give one to a crystal that really has none."], "caution": "The crystal's structure or ground state is in some doubt; see the notes after the results.", "structure": {"cell": {"a": 17.895, "b": 4.473, "c": 11.903, "beta": 114.7}, "sites": [["Tl", "4e", 0, 0.2414, 0.25], ["Np", "4c", 0.25, 0.25, 0], ["Br", "8f", 0.0838, 0.2603, 0.9728], ["Br", "8f", 0.2026, 0.2499, 0.3244]], "relaxed_in": "r²SCAN+rVV10", "starting_structure": "a calculated one from the Alexandria database"}, "values": {"sites": {"Tl": {"Vzz_1e21_V_per_m2": 8.43, "asymmetry": 0.66}, "Np": {"Vzz_1e21_V_per_m2": null}, "Br1": {"Vzz_1e21_V_per_m2": 3.52, "asymmetry": 0.47, "Vzz_axis": "at 31° to its shortest bond (to Np)", "isotope": "79Br", "quadrupole_coupling_size_MHz": 26.3, "highest_NQR_line_MHz": 13.6}, "Br2": {"Vzz_1e21_V_per_m2": -7.33, "asymmetry": 0.65, "Vzz_axis": "at 80° to its shortest bond (to Np)", "isotope": "79Br", "quadrupole_coupling_size_MHz": 54.7, "highest_NQR_line_MHz": 29.2}}}, "ground_state": {"method": "r²SCAN+rVV10", "program": "dft", "energy_above_hull_meV_per_atom": 95, "magnetic_order": "ferromagnetic", "kind_of_order_is_decided_in_this_method": false}, "notes_on_the_results": {"notes": ["In 10²¹ V/m², Vzz comes out as +27.2 (asymmetry 0.67) at Np. That isn't given as a value, since the f shell may be partly filled, and this calculation can't be relied on for which of its orbitals are filled.", "By Löwdin's projections, Br1's p orbital along the axis of Vzz holds 1.75 electrons, and the two across it 1.81 each on average; Br2's p orbital along the axis of Vzz holds 1.82 electrons, and the two across it 1.75 each on average. These counts move charge from anions to cations, so they compare only between sites with like neighbours, and to about 0.03 electron. In our tests an imbalance of under 0.2 electron followed the gradient poorly.", "The remaining notes are on the crystal's structure and ground state.", "The magnetic order is undecided, since the lowest states are too close to rank with confidence."]}, "run_times": {"this_property": ["r²SCAN+rVV10 single point with electric field gradients (12 atoms, 120 k-points, spin-polarised): 3.2 min on 16 vCPUs (Intel Xeon).", "r²SCAN+rVV10 single point (12 atoms, 120 k-points, spin-polarised): 4.5 min on 16 vCPUs (Intel Xeon).", "Together these used 2.1 vCPU-hours."]}}